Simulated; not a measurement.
{"formula": "Sc6GaS4", "space_group": "Cmcm", "property": "Bader charges", "method": {"name": "r²SCAN, with Bader's analysis of the density", "program": "our DFT code", "known_error": "In our tests on over 100 crystals, our DFT code's and VASP's mean charges of an element differed by 0.01 e in the median, and by about 0.3 e at most, in perchlorates, where our DFT code's match a calculation with all the electrons."}, "notes": ["Sites are numbered by element in the order of the structure's list, and are given only where an element's atoms differ by 0.05 e or more.", "A Bader charge is not an oxidation state: in a salt it's usually smaller, and in an alloy it also counts how the atoms share the space.", "Our own script averages the atoms' charges, and gives any maximum of the density on a bond between two like atoms of a non-metal or metalloid to those atoms.", "Electrons between the atoms, as in an electride, count as an atom's unless the density has a maximum there."], "values": {"mean_charges_e": {"Sc": 1.46, "Ga": -2.13, "S": -1.66}, "charges_of_unlike_sites_e": {"Sc1": 1.63, "Sc2": 1.37, "Sc3": 1.59, "Sc4": 1.3, "S1": -1.69, "S2": -1.64}, "mean_basin_volumes_Å3": {"Sc": 12.4, "Ga": 34.5, "S": 24.5}}, "structure": {"cell": {"a": 3.652, "b": 12.188, "c": 18.631}, "sites": [["Sc", "4a", 0, 0, 0], ["Sc", "4c", 0, 0.1594, 0.25], ["Sc", "8f", 0, 0.274, 0.5864], ["Sc", "8f", 0, 0.4535, 0.1639], ["Ga", "4c", 0, 0.8308, 0.25], ["S", "8f", 0, 0.0887, 0.1237], ["S", "8f", 0, 0.3612, 0.0413]], "relaxed_in": "r²SCAN", "starting_structure": "a calculated one from the Alexandria database"}, "ground_state": {"method": "r²SCAN", "program": "our DFT code", "energy_above_hull_meV_per_atom": 0, "magnetic_order": "none"}, "run_times": {"this_property": ["Our DFT code, r²SCAN single point with Bader charges (22 atoms, 216 k-points): 28 s on 16 vCPUs (Intel Xeon)."]}}